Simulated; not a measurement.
{"formula": "YSn2Bi", "space_group": "P4/mmm", "property": "electric field gradients and quadrupole couplings", "method": {"name": "r²SCAN+rVV10", "program": "dft", "known_error": "In our tests on 74 crystals, 83 quadrupole couplings of various elements lay typically 10% from the measured ones, and within 25% four times in five, though small ones can be far off."}, "notes": ["The gradients are for atoms at rest. Vzz is the tensor's principal value of largest size. A coupling is the size of eQVzz/h, for the isotope's tabulated quadrupole moment Q (Stone, IAEA, INDC(NDS)-0833, 2021, and for Bi arXiv:2503.19488). The gradients are calculated with harder PAW data than usual, which can change the gradients at elements other than Bi by about a tenth.", "Spin–orbit coupling is left out, which can move the gradients at and beside Sn and Bi. In our tests it moved some heavy elements' by next to nothing, and Bi's in Bi₂Se₃ by over half."], "caution": "Some of these results are doubtful; see the notes after them.", "values": {"sites": {"Y": {"Vzz_1e21_V_per_m2": 1.92, "asymmetry": 0.0}, "Sn": {"Vzz_1e21_V_per_m2": 13.7, "asymmetry": 0.0}, "Bi": {"Vzz_1e21_V_per_m2": 80.5, "asymmetry": 0.0, "Vzz_axis": "along c", "isotope": "209Bi", "quadrupole_coupling_size_MHz": 821, "highest_NQR_line_MHz": 137}}}, "structure": {"cell": {"a": 4.586, "c": 5.147}, "sites": [["Y", "1a", 0, 0, 0], ["Sn", "2e", 0, 0.5, 0.5], ["Bi", "1c", 0.5, 0.5, 0]], "relaxed_in": "r²SCAN+rVV10", "starting_structure": "a calculated one from the Alexandria database"}, "ground_state": {"method": "r²SCAN+rVV10", "program": "dft", "energy_above_hull_meV_per_atom": 164, "magnetic_order": "none"}, "notes_on_the_results": {"notes": ["By Löwdin's projections, Bi's p orbital along the axis of Vzz holds 0.88 electrons, and the two across it 1.19 each on average. These counts move charge from anions to cations, so they compare only between sites with like neighbours, and to about 0.03 electron. In our tests such counts followed large changes of a gradient, but not always those of about 10%.", "At Y and Sn, a coarser mesh of k-points may change the gradient by up to a quarter, or by 0.04 × 10²¹ V/m² where it is small."]}, "run_times": {"this_property": ["r²SCAN+rVV10 single point with electric field gradients, 2 runs (4 atoms, 800 eV cutoff): 14 s (3,600 k-points) and 54 s (9,248 k-points) on 16 vCPUs (AMD EPYC).", "r²SCAN+rVV10 single point (4 atoms, 1,936 k-points): 13 s on 4 vCPUs (AMD EPYC).", "Together these used 19 vCPU-minutes."]}}